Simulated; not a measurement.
{"formula": "Ni7GeSi2", "space_group": "I4/mmm", "property": "optical response and colour of a metal", "method": {"name": "r²SCAN", "program": "dft", "known_error": "In our tests on 21 metals, its reflectance near 633 nm missed the measured one by 4 percentage points in the median, but by 19 to 28 in copper, TiN and AuAl₂, and in an earlier test by 38 in VN."}, "notes": ["The spectrum is that of independent particles, without local fields or spin–orbit coupling. The free electrons' damping isn't calculated, but taken as 0.1 eV. The transitions between bands are smeared by 0.1 eV, and their lifetimes, which would smooth peaks and dips, are left out.", "A reflectance is a flat surface's at normal incidence, and the colour is that of its mirror reflection in daylight. They and ε are means over polarisations. The film is free-standing and has that mean ε, and the sunlight is AM1.5G. The sphere is far smaller than the wavelength, and a value for a range is a mean over photon energy.", "The lowest plasmon is taken as the first energy at which ε₁ rises through zero with an ε₂ under 2, or under 5 if that zero is sharp. The strongest peak of energy loss can lie far higher. Over 8 eV ε₁ often grazes zero, so the plasmon can be many eV wide, and another zero could have counted. Its energy hasn't been tested against measurement."], "values": {"unscreened_plasma_energy_of_free_electrons_eV": 4.39, "least_unscreened_plasma_energy_over_polarisations_eV": 4.18, "polarisation_of_plasmon_and_onset": "along c", "lowest_plasmon_eV": 18.56, "interband_onset_eV": null, "reflectance_percent": {"450 nm": 51, "550 nm": 58, "633 nm": 64, "650 nm": 65}, "permittivity_at_633_nm": {"ε1": -9.2, "ε2": 18}, "interband_ε2": {"0.5 eV": 65, "0.75 eV": 48, "1 eV": 40, "1.25 eV": 37, "1.5 eV": 33, "2 eV": 17, "3 eV": 8.7, "5 eV": 7.7}, "plasmonic_quality_−ε1/ε2_at_633_nm": 0.51, "colour_CIELAB": {"L*": 81, "a*": 1, "b*": 8, "C*": 8}, "sunlight_absorbed_by_an_opaque_piece_percent": 37, "daylight_through_a_10_nm_film_percent": 28, "width_of_hyperbolic_range_eV": 0.0, "absorption_of_a_small_sphere_in_water_um2_per_um3": {"400 to 700 nm": 21, "700 to 1350 nm": 4.1}, "mean_interband_ε2_from_800_to_2500_nm": 43}, "structure": {"cell": {"a": 3.647, "c": 17.551}, "sites": [["Ni", "2a", 0, 0, 0], ["Ni", "4d", 0, 0.5, 0.25], ["Ni", "8g", 0, 0.5, 0.0965], ["Ge", "2b", 0, 0, 0.5], ["Si", "4e", 0, 0, 0.1721]], "relaxed_in": "r²SCAN", "starting_structure": "a calculated one from the Alexandria database"}, "ground_state": {"method": "r²SCAN", "program": "dft", "energy_above_hull_meV_per_atom": 83, "magnetic_order": "none"}, "notes_on_the_results": {"notes": ["The free electrons' plasma energy is 4.39 eV (4.2 across c and 4.8 along c). The plasmon is given for light polarised along c, where the crystal conducts best. That polarisation's ε₁ first rises through zero at 3.60 eV, but with an ε₂ of 7.4 that is too damped to count as a plasmon. The lowest zero that is sharp, or has little loss, is the plasmon at 18.56 eV.", "Up to 8 eV, the mean ε₂ of the transitions between bands has a local peak of 9.8 at 4.4 eV. For light polarised along c, the ε₂ of the transitions between bands is already over 1 at 0.3 eV, the lowest energy that is looked at, so no onset is given. A clear window, in which it stays under 1 just above the plasmon, is looked for only where the plasmon lies under 5 eV.", "At 633 nm, depending on the polarisation, it reflects 62% across c and 67% along c, a contrast of 6 points by the unrounded values.", "The absorption of a small sphere of it in water has no strong, clear peak between 0.5 and 5 eV, but rises to 61 μm² per μm³ by 5 eV. The sphere's plasmon needs ε₁ near −3.5 and a small ε₂.", "From 3.19 eV to 3.60 eV, ε₁ is negative for one polarisation and positive for another, and that is the widest of several such stretches. But to count as hyperbolic it has to be larger in size than ε₂ in both, and no such range is 0.05 eV wide. Within that stretch it comes nearest at 3.31 eV, where ε is 1.3 + 8.0i across c and −1.2 + 7.7i along c."]}, "run_times": {"this_property": ["r²SCAN single point with independent-particle optics (10 atoms, 576 k-points, 150 bands, k·p interpolation between the k-points): 3.0 min on 4 vCPUs (Intel Xeon)."]}}